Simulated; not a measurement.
{"formula": "CaYCuTeSe2", "space_group": "Cmcm", "property": "point defect", "of": {"defect": "Se vacancy"}, "method": {"name": "r²SCAN+rVV10 supercell at one k-point, searched from several starting structures in PBEsol, corrected for its size, and set against HSE06's band edges", "program": "VASP 6.6.1, with our DFT code for the band edges and the permittivity, and pydefect 0.10.1 for the correction", "known_error": "Seven anion vacancies' levels were 0.6 eV from measured ones on average; formation energies were 0.5 eV off for Schottky and Frenkel pairs, nearly all in halides, and a like calculation of neutral oxygen vacancies was 0.8 eV off."}, "notes": ["Charges from +2 to 0 were calculated, in a supercell of 60 atoms whose images lie 11.1 Å apart. There, at one mean-value k-point, away from Γ, VASP relaxed six defect structures with PBEsol, and then, with r²SCAN+rVV10, the best at each charge that the defect held. A relaxation stops, often at its first step in the second functional, once it is predicted to gain under 4 meV more in the first or 8 meV in the second, and that gain is counted. One that runs out of steps may have up to 50 meV left. The size correction (after Kumagai and Oba) uses a static permittivity of 13.1 to 17.3 by axis.", "The remaining notes are on the crystal's structure and ground state.", "r²SCAN+rVV10 puts Cu's and Ag's filled d levels too high, so such a compound's gap is typically 0.6 to 1.1 eV too narrow, and can close."], "caution": "Some of these results are doubtful; see the notes after them.", "values": {"host_band_gap_eV": 1.47, "stable_charges": [2, 1, 0], "further_charges_may_be_stable": true, "transition_levels": [{"charges": "+2/+1", "above_valence_band_eV": 0.43, "below_conduction_band_eV": 1.04}, {"charges": "+1/0", "above_valence_band_eV": 0.55, "below_conduction_band_eV": 0.91}], "formation_energy_with_fermi_level_at_valence_band_top_eV": {"+2": 1.87, "+1": 2.3, "0": 2.85}, "formation_energy_with_fermi_level_in_mid_gap_eV": 2.85, "growth_for_these_energies": {"favours_the_defect": "most", "chemical_potentials_from_elements_at_0_K_eV": {"Se": -1.03}, "in_equilibrium_with": ["the phases into which the crystal would decompose, in its place", "elemental Cu", "solid CaTe from the Materials Project", "solid Cu₇Te₄ from OQMD", "solid CaY₂Se₄ (structure by analogy)", "solid Y₂Se₃ from the Materials Project"]}, "opposite_growth": {"chemical_potentials_from_elements_at_0_K_eV": {"Se": -1.01}, "in_equilibrium_with": ["the phases into which the crystal would decompose, in its place", "elemental Cu", "solid CaTe from the Materials Project", "solid Cu₇Te₄ from OQMD", "solid CaSe from the Materials Project"], "adds_to_formation_energy_eV": 0.02}, "unpaired_electrons": {"+2": 0, "+1": 1, "0": 0}, "capture_of_a_carrier": {"charge_before": 1, "captures": "electron", "zero_phonon_line_eV": 0.91, "relaxation_energy_eV": 0.65, "mean_phonon_energy_meV": 15, "huang_rhys_factor": 44.4, "classical_barrier_to_nonradiative_capture_eV": 0.03, "emission_peak_if_radiative_eV": null, "emission_width_at_300_K_eV": null}}, "structure": {"cell": {"a": 4.034, "b": 13.549, "c": 11.07}, "sites": [["Ca", "4c", 0, 0.2187, 0.25], ["Y", "4a", 0, 0, 0], ["Cu", "4c", 0, 0.5242, 0.25], ["Te", "4c", 0, 0.9013, 0.25], ["Se", "8f", 0, 0.3648, 0.5766]], "relaxed_in": "r²SCAN+rVV10", "starting_structure": "a calculated one from the Open Quantum Materials Database"}, "ground_state": {"method": "r²SCAN+rVV10", "program": "our DFT code", "energy_above_hull_meV_per_atom": 41, "magnetic_order": "none"}, "notes_on_the_results": {"notes": ["Aligned by the mean electrostatic potential, HSE06's valence-band top lies 0.36 eV below r²SCAN+rVV10's, and its conduction-band bottom 0.11 eV above r²SCAN+rVV10's, whose gap is 1.00 eV with the supercell's settings. These values leave out spin–orbit coupling, which narrows the ground state's gap by 0.07 eV. Unless it is said below, a deep level stays put while those edges move, so its depth changes by that edge's shift.", "At a charge of +2, its nearest Cu (at first 2.44 Å away) moves about 0.75 Å outwards, and its 2 nearest Y (at first 2.85 Å away) move about 0.25 Å outwards. At a charge of +1, with one unpaired electron and 55% of the atoms' spin on two Y and one Cu, its nearest Cu (at first 2.44 Å away) moves about 0.1 Å inwards, and its 2 nearest Y (at first 2.85 Å away) move about 0.1 Å outwards. At a charge of 0, its nearest Cu (at first 2.44 Å away) moves about 0.6 Å inwards, and its 2 nearest Y (at first 2.85 Å away) move by under 0.05 Å on average.", "These energies put the crystal 41 meV per atom above its competing phases of other formulas, so it is taken as level with them, which narrows the chemical potentials' range or fixes them.", "At a charge of +1 the defect can capture an electron from the conduction-band bottom, which frees 0.91 eV. The atoms then move, by 5.4 amu^½ Å in mass-weighted distance, and give 0.65 eV to phonons, so the emission peaks at 0.26 eV. Of that relaxation, 0.12 eV is the correction for the cell's size, mostly for the ions' polarisation beyond it. The motion and its forces are only those within the cell. By the forces that set off that motion, the phonons' mean energy is 15 meV, and so the Huang–Rhys factor is 44. That makes the band 0.23 eV wide at half its height in the cold, and 0.44 eV at 300 K. The two states' parabolas cross 0.03 eV up, which is the classical barrier to capture without light. Any error in HSE06's gap passes into these energies. Stiff modes rule the phonons' mean energy, so the Huang–Rhys factor is a lower bound. By these energies so much of what the capture frees goes to phonons that it would hardly give light, so its peak and width are only for information. In our tests in GaN, this method's emission peaks were 0.15 to 0.9 eV too low.", "No run was made at a negative charge, since the search stops where PBEsol shows no level of the defect's own for more electrons, so such a state isn't ruled out.", "The charge +1 is stable by only 0.06 eV, which is within this method's error, so it may not be stable at all."]}, "run_times": {"this_property": ["Our DFT code, r²SCAN single point, 2 runs (12 atoms): 12 s (40 k-points) and 36 s (144 k-points) on 4 vCPUs (AMD EPYC).", "Our DFT code, r²SCAN single point with band energies, 2 runs (12 atoms, 40 k-points): 16 s (bands at 4 k-points) and 27 s (bands at 52 k-points) on 4 vCPUs (AMD EPYC).", "Our DFT code, HSE06 single point with band energies (12 atoms, 81 k-points, bands at 1 k-point): 2.6 min on 16 vCPUs (AMD EPYC).", "Our DFT code, r²SCAN single point with band energies (12 atoms, 96 k-points, bands at 4 k-points): 21 s on 4 vCPUs (Intel Xeon).", "Our DFT code, r²SCAN DFPT Γ-point phonons, permittivity and Born charges with their ground state (12 atoms, 96 k-points, further k-points of its own for the field's response): 2.7 min on 16 vCPUs (Intel Xeon).", "pydefect, finite-size charge corrections, 7 runs: 2 to 3 s each on 4 vCPUs, summing to 19 s.", "Its runs, timed or not, include those on the perfect crystal, and any on an element, but not those behind its hull of competing phases."]}}